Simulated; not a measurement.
{"formula": "Ca(BH4)2", "space_group": "P4_2/m", "property": "band gap", "method": {"name": "HSE06, without phonons or spin–orbit coupling, but for the values that name the coupling", "program": "dft"}, "caution": "The crystal's structure or ground state is in some doubt; see the notes after the results.", "structure": {"cell": {"a": 6.686, "c": 4.373}, "sites": [["Ca", "2c", 0, 0.5, 0], ["B", "4j", 0.2794, 0.1844, 0], ["H", "4j", 0.0983, 0.1736, 0], ["H", "4j", 0.3336, 0.011, 0], ["H", "8k", 0.2731, 0.6596, 0.2742]], "relaxed_in": "r²SCAN", "starting_structure": "a calculated one from the Materials Project"}, "values": {"band_gap_eV": 6.57, "gap_type": "indirect", "valence_top_at": "M", "conduction_bottom_at": "Γ", "least_direct_gap_eV": 6.75, "least_direct_gap_at": "M", "band_gap_with_spin_orbit_eV": 6.57}, "ground_state": {"method": "r²SCAN", "program": "dft", "energy_above_hull_meV_per_atom": 9, "band_gap_eV": 5.68, "magnetic_order": "none"}, "notes_on_the_results": {"notes": ["Spin–orbit coupling doesn't change the gap in r²SCAN on this structure, and so is taken not to change HSE06's.", "The remaining notes are on the crystal's structure and ground state.", "The crystal lies 9 meV per atom above another structure of this formula, one from the Materials Project in space group Fddd."], "on_the_method": {"known_error": "In our tests on 19 crystals other than halides to which it gave over 6 eV, HSE06 missed the measured gap, mostly an edge of absorption, by 0.65 eV on average, and was usually too narrow."}}, "run_times": {"this_property": ["HSE06 single point with band energies (22 atoms, 45 k-points, bands at 6 k-points): 11 s on 16 vCPUs (AMD EPYC).", "r²SCAN+SOC single point with band energies (22 atoms, 48 k-points, with a search for the band edges over many further k-points): 7 s on 16 vCPUs (AMD EPYC).", "Together these used 4.8 vCPU-minutes.", "Of these, the runs added for a study of the band edges with spin–orbit coupling (methods run: r²SCAN+SOC) used 1.9 vCPU-minutes.", "A calculation may also rest on runs that weren't added for it."]}}